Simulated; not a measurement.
{"formula": "K2MgZr2Se6", "space_group": "C2/m", "property": "spin–orbit splittings at the band edges", "method": {"name": "r²SCAN with spin–orbit coupling", "program": "dft", "known_error": "In our tests on 11 semiconductors with no atom heavier than tellurium, r²SCAN's split-off energies were typically 5% under the measured ones (in Carrier and Wei, arXiv:cond-mat/0403409), while its gaps are usually too narrow, and its spin splittings have had only one test against measurement (Sakano et al., arXiv:1205.3005)."}, "notes": ["The bands, and so the gap, were made self-consistent with spin–orbit coupling, with no atom moved.", "The crystal has an inversion, which with time reversal keeps every level twofold, so no band's spins are split.", "Coordinates of k are in the reciprocal axes of the conventional cell.", "The remaining notes are on the crystal's structure and ground state.", "The gap in r²SCAN+rVV10 is typically 20 to 30% too narrow, by our tests."], "caution": "Some of these results are doubtful; see the notes after them.", "structure": {"cell": {"a": 6.744, "b": 11.696, "c": 8.02, "beta": 106.05}, "sites": [["K", "4g", 0, 0.1647, 0], ["Mg", "2c", 0, 0, 0.5], ["Zr", "4h", 0, 0.333, 0.5], ["Se", "4i", 0.2765, 0, 0.3022], ["Se", "8j", 0.2348, 0.1687, 0.6973]], "relaxed_in": "r²SCAN+rVV10", "starting_structure": "a calculated one from the Alexandria database"}, "values": {"r²SCAN_gap_without_the_coupling_eV": 1.44, "r²SCAN_gap_with_the_coupling_eV": 1.3, "valence_top_at": "Γ", "conduction_bottom_at": "zone-boundary point k = (0, 1, 0)", "valence_spin_splitting_meV": 0, "valence_spin_splitting_coefficient_α_eV_Å": 0, "conduction_spin_splitting_meV": 0, "conduction_spin_splitting_coefficient_α_eV_Å": 0}, "ground_state": {"method": "r²SCAN+rVV10", "program": "dft", "energy_above_hull_meV_per_atom": 0, "magnetic_order": "none"}, "notes_on_the_results": {"notes": ["Without the coupling, the valence edge at Γ has three levels within 712 meV. With it, the second pair of levels there lies 237 meV lower than the first, and the third 918 meV lower. The closest fit to one threefold level has a split-off energy of 433 meV. That doesn't count as a value, since levels so far apart may be unrelated, and fit by chance.", "Without the coupling, the conduction edge isn't a threefold level that lies clear of the other bands, so it gets no split-off energy."]}, "run_times": {"this_property": ["r²SCAN single point (11 atoms, 30 k-points): 18 s on 4 vCPUs (Intel Xeon).", "r²SCAN single point (11 atoms, 180 k-points): 7 s on 16 vCPUs (AMD EPYC).", "r²SCAN single point with band energies (11 atoms, 30 k-points, bands at 76 k-points): 14 s on 16 vCPUs (Intel Xeon).", "r²SCAN single point with band energies (11 atoms, 30 k-points, bands at 45 k-points): 29 s on 4 vCPUs (Intel Xeon).", "r²SCAN+SOC single point with band energies (11 atoms, 30 k-points, with a search for the band edges over many further k-points): 23 s on 16 vCPUs (Intel Xeon).", "Together these used 15 vCPU-minutes."]}}